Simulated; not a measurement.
{"formula": "LaY2GaC", "space_group": "P4/mmm", "property": "orbital make-up of the electronic states", "method": {"name": "r²SCAN, with Löwdin's projections of the states", "program": "our DFT code", "known_error": "In our tests on 61 crystals, our DFT code and VASP agreed within 0.05 eV on a centre and 1 point on a share nine times in ten, but another choice of orbitals often changes a share by 10 to 60% of itself, and typically moves a centre by 0.1 eV, or by 0.3 for an early metal's d and 0.7 for a metal's p."}, "notes": ["Our DFT code projects the states on free atoms' orbitals, made orthogonal by Löwdin's method, and our own script averages over energy, so counts and shares are approximate.", "A shell's centre is the mean energy of the middle 80% of its filled states, over all its element's atoms, and its marks are the means around their 10% and 90% points. Its count includes its share of the bonds, so a formally empty shell has one too.", "Energies are from the Fermi level, and states are counted down to −12 eV, or −17 for La 5d, Y 4d, Ga 4s, Ga 4p and C 2p. A shell may have gaps between its marks, so its centre is a mean and needn't be a level. Weight in a distant band can pull a mark far out, and the centre too.", "Densities of states are of both spins, and are converged to about 5%, except beside narrow peaks and in dips. Those at the Fermi level are averaged over about 0.1 eV, so beside a steep edge they take in its tail.", "The rest of the states lies in shells that aren't named, such as most elements' outer s, or in no orbital, as between the atoms. Most metals' empty p shells aren't projected on, so their neighbours' counts and shares take in part of that weight.", "The d shells of La and Y are wide enough to take in part of the neighbours' states, so their weight in the filled states and at the Fermi level can be too high.", "The f shell of La is empty in the free atom, so its count is mixed in from other states, and its weight in the filled states and at the Fermi level depends much on the projection."], "structure": {"cell": {"a": 4.903, "c": 5.138}, "sites": [["La", "1a", 0, 0, 0], ["Y", "2e", 0, 0.5, 0.5], ["Ga", "1c", 0.5, 0.5, 0], ["C", "1b", 0, 0, 0.5]], "relaxed_in": "r²SCAN", "starting_structure": "a calculated one from the Alexandria database"}, "values": {"filled_shells": {"La 5d": {"electrons_per_atom": 2.1, "centre_eV": null, "lower_mark_eV": null, "upper_mark_eV": -0.4}, "La 4f": {"electrons_per_atom": 0.2, "centre_eV": -1.29, "lower_mark_eV": -4.5, "upper_mark_eV": -0.3}, "Y 4d": {"electrons_per_atom": 1.8, "centre_eV": null, "lower_mark_eV": null, "upper_mark_eV": -0.4}, "Ga 4s": {"electrons_per_atom": 1.3, "centre_eV": -5.42, "lower_mark_eV": -5.8, "upper_mark_eV": -4.6}, "Ga 4p": {"electrons_per_atom": 2.6, "centre_eV": -0.95, "lower_mark_eV": -2.4, "upper_mark_eV": -0.3}, "C 2p": {"electrons_per_atom": 3.3, "centre_eV": -1.93, "lower_mark_eV": -3.2, "upper_mark_eV": -0.7}}, "states_at_the_fermi_level_per_eV_per_atom": 0.27, "mean_states_per_eV_per_atom_in_ranges_from_the_fermi_level": {"−1.5 to 0 eV": 0.97, "−0.3 to 0 eV": 0.48, "0 to 0.3 eV": 0.25, "0 to 1.5 eV": 0.48}, "shares_at_the_fermi_level_percent": {"Y 4d": 40, "Ga 4p": 28, "La 5d": 16, "C 2p": 9, "La 4f": 2, "the rest": 5}, "states_at_the_fermi_level_per_eV_per_atom_of_its_element": {"La 5d": 0.21, "La 4f": 0.022, "Y 4d": 0.27, "Ga 4s": 0.004, "Ga 4p": 0.38, "C 2p": 0.11}}, "ground_state": {"method": "r²SCAN", "program": "our DFT code", "energy_above_hull_meV_per_atom": 73, "magnetic_order": "none"}, "notes_on_the_results": {"notes": ["Part of La 5d lies far down, among the s bands, which pull its lower mark down to −6.5 eV, and can pull its centre too, which comes out at −1.78 eV, so neither is given as a value.", "Part of Y 4d lies far down, among the s bands, which pull its lower mark down to −7.3 eV, and can pull its centre too, which comes out at −1.82 eV, so neither is given as a value.", "Within 1.5 eV of the Fermi level the density of states, per eV and atom and averaged over about 0.1 eV, is highest (1.25) at −0.90 eV. It stays above half of that from −1.53 to −0.23 eV, which reaches beyond those 1.5 eV. Within 1.5 eV of the Fermi level it is lowest (0.22) at +0.05 eV."]}, "run_times": {"this_property": ["Our DFT code, r²SCAN single point with density of states (5 atoms, 7×7×7 k-mesh, 2,548-point k-mesh for the density of states): 28 s on 4 vCPUs (AMD EPYC)."]}}